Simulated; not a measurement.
{"series": "Ions by the loss of X from MgClX, in the gas", "what_changes": "the ligand X", "about": "These values are gathered from the members' own records, and the series may have further members that aren't given here. A pair of members is compared in the methods that have both. The methods disagree on it if two put it in opposite orders, each by more than any stated margin, and it's otherwise too close to tell if one is within that margin. Signs are counted likewise. A percentage is null where the mean size is within the margin. Agreement between methods doesn't show that they're right.", "quantities": [{"quantity": "the threshold at 0 K of dissociative attachment, with the electron on what is lost, in eV", "methods_and_checks": ["A threshold is the least energy that an electron has to bring for the parts at rest, with no barrier or resonance calculated, and a negative one means that the step gives out energy. Single points in PySCF, in a triple-zeta basis with diffuse functions (quadruple zeta for CCSD(T)), on ωB97X-D3(BJ) structures, with a shared spin–orbit shift and, unless the value is vertical, zero-point energy. A member may never have been made. Each ion has the lowest form that any start reached. Other isomers weren't searched for, and may lie lower. Thresholds of attachment aren't checked against measurements."], "members": [{"member": "e⁻ + MgCpCl → MgCl + Cp⁻ (X = Cp)", "ωB97M-V": 1.85, "PBE0-D3(BJ)": 1.74, "r²SCAN-D4": 1.75, "B2GP-PLYP-D3(BJ)": 1.76, "CCSD(T)": 1.85}, {"member": "e⁻ + MgHCl → MgCl + H⁻ (X = H)", "ωB97M-V": 2.28, "PBE0-D3(BJ)": 2.17, "r²SCAN-D4": 2.13, "B2GP-PLYP-D3(BJ)": 2.31, "CCSD(T)": 2.23}, {"member": "e⁻ + MgMeCl → MgCl + CH3⁻ (X = Me)", "ωB97M-V": 2.77, "PBE0-D3(BJ)": 2.66, "r²SCAN-D4": 2.59, "B2GP-PLYP-D3(BJ)": 2.68, "CCSD(T)": 2.69}, {"member": "e⁻ + MgEtCl → MgCl + C2H5⁻ (X = Et)", "ωB97M-V": 2.73, "PBE0-D3(BJ)": 2.63, "r²SCAN-D4": 2.54, "B2GP-PLYP-D3(BJ)": 2.67, "CCSD(T)": 2.67}, {"member": "e⁻ + Mg(iPr)Cl → MgCl + iPr⁻ (X = iPr, isopropyl)", "ωB97M-V": 2.53, "PBE0-D3(BJ)": 2.39, "r²SCAN-D4": 2.26, "B2GP-PLYP-D3(BJ)": 2.46, "CCSD(T)": 2.47}, {"member": "e⁻ + Mg(tBu)Cl → MgCl + tBu⁻ (X = tBu, tert-butyl)", "ωB97M-V": 2.24, "PBE0-D3(BJ)": 2.08, "r²SCAN-D4": 1.91, "B2GP-PLYP-D3(BJ)": 2.14, "CCSD(T)": 2.16}, {"member": "e⁻ + Mg(CF3)Cl → MgCl + CF3⁻ (X = CF3, trifluoromethyl)", "ωB97M-V": 1.07, "PBE0-D3(BJ)": 1.05, "r²SCAN-D4": 0.98, "B2GP-PLYP-D3(BJ)": 1.03, "CCSD(T)": 1.07}, {"member": "e⁻ + Mg(vinyl)Cl → MgCl + C2H3⁻ (X = vinyl, vinyl)", "ωB97M-V": 2.42, "PBE0-D3(BJ)": 2.34, "r²SCAN-D4": 2.28, "B2GP-PLYP-D3(BJ)": 2.4, "CCSD(T)": 2.41}, {"member": "e⁻ + MgPhCl → MgCl + Ph⁻ (X = Ph)", "ωB97M-V": 2.05, "PBE0-D3(BJ)": 1.99, "r²SCAN-D4": 1.91, "B2GP-PLYP-D3(BJ)": 2.05, "CCSD(T)": 2.05}, {"member": "e⁻ + Mg(SiH3)Cl → MgCl + SiH3⁻ (X = SiH3, silyl)", "ωB97M-V": 1.17, "PBE0-D3(BJ)": 1.13, "r²SCAN-D4": 1.05, "B2GP-PLYP-D3(BJ)": 1.22, "CCSD(T)": 1.18}, {"member": "e⁻ + Mg(SiMe3)Cl → MgCl + SiMe3⁻ (X = SiMe3, trimethylsilyl)", "ωB97M-V": 1.61, "PBE0-D3(BJ)": 1.6, "r²SCAN-D4": 1.5, "B2GP-PLYP-D3(BJ)": 1.6, "CCSD(T)": 1.57}, {"member": "e⁻ + MgFCl → MgCl + F⁻ (X = F)", "ωB97M-V": 2.66, "PBE0-D3(BJ)": 2.5, "r²SCAN-D4": 2.57, "B2GP-PLYP-D3(BJ)": 2.56, "CCSD(T)": 2.7}, {"member": "e⁻ + MgClBr → MgCl + Br⁻ (X = Br)", "ωB97M-V": 0.88, "PBE0-D3(BJ)": 0.75, "r²SCAN-D4": 0.76, "B2GP-PLYP-D3(BJ)": 0.82, "CCSD(T)": 0.85}, {"member": "e⁻ + MgClI → MgCl + I⁻ (X = I)", "ωB97M-V": 0.46, "PBE0-D3(BJ)": 0.36, "r²SCAN-D4": 0.35, "B2GP-PLYP-D3(BJ)": 0.44, "CCSD(T)": 0.43}, {"member": "e⁻ + MgCl(NCO) → MgCl + NCO⁻ (X = NCO, isocyanato)", "ωB97M-V": 1.27, "PBE0-D3(BJ)": 1.16, "r²SCAN-D4": 1.2, "B2GP-PLYP-D3(BJ)": 1.2, "CCSD(T)": 1.21}, {"member": "e⁻ + MgCl(NH2) → MgCl + NH2⁻ (X = NH2, amido)", "ωB97M-V": 2.94, "PBE0-D3(BJ)": 2.79, "r²SCAN-D4": 2.77, "B2GP-PLYP-D3(BJ)": 2.84, "CCSD(T)": 2.87}, {"member": "e⁻ + MgCl(NHMe) → MgCl + NHMe⁻ (X = NHMe, methylamido)", "ωB97M-V": 2.79, "PBE0-D3(BJ)": 2.63, "r²SCAN-D4": 2.59, "B2GP-PLYP-D3(BJ)": 2.73, "CCSD(T)": 2.77}, {"member": "e⁻ + MgCl(NHtBu) → MgCl + NHtBu⁻ (X = NHtBu, tert-butylamido)", "ωB97M-V": 2.61, "PBE0-D3(BJ)": 2.48, "r²SCAN-D4": 2.42, "B2GP-PLYP-D3(BJ)": 2.55, "CCSD(T)": 2.58}, {"member": "e⁻ + MgCl(NMe2) → MgCl + NMe2⁻ (X = NMe2, dimethylamido)", "ωB97M-V": 2.41, "PBE0-D3(BJ)": 2.22, "r²SCAN-D4": 2.14, "B2GP-PLYP-D3(BJ)": 2.36, "CCSD(T)": 2.43}, {"member": "e⁻ + MgCl(NEtMe) → MgCl + NEtMe⁻ (X = NEtMe, ethylmethylamido)", "ωB97M-V": 2.39, "PBE0-D3(BJ)": 2.23, "r²SCAN-D4": 2.16, "B2GP-PLYP-D3(BJ)": 2.33, "CCSD(T)": 2.41}, {"member": "e⁻ + MgCl(NEt2) → MgCl + NEt2⁻ (X = NEt2, diethylamido)", "ωB97M-V": 2.39, "PBE0-D3(BJ)": 2.24, "r²SCAN-D4": 2.15, "B2GP-PLYP-D3(BJ)": 2.34, "CCSD(T)": 2.39}, {"member": "e⁻ + MgCl(NiPr2) → MgCl + NiPr2⁻ (X = NiPr2, diisopropylamido)", "ωB97M-V": 2.39, "PBE0-D3(BJ)": 2.26, "r²SCAN-D4": 2.16, "B2GP-PLYP-D3(BJ)": 2.34}, {"member": "e⁻ + MgCl(OH) → MgCl + OH⁻ (X = OH, hydroxo)", "ωB97M-V": 2.95, "PBE0-D3(BJ)": 2.79, "r²SCAN-D4": 2.83, "B2GP-PLYP-D3(BJ)": 2.84, "CCSD(T)": 2.94}, {"member": "e⁻ + MgCl(OMe) → MgCl + OCH3⁻ (X = OMe, methoxo)", "ωB97M-V": 2.57, "PBE0-D3(BJ)": 2.36, "r²SCAN-D4": 2.37, "B2GP-PLYP-D3(BJ)": 2.53, "CCSD(T)": 2.62}, {"member": "e⁻ + MgCl(OEt) → MgCl + OEt⁻ (X = OEt, ethoxo)", "ωB97M-V": 2.47, "PBE0-D3(BJ)": 2.26, "r²SCAN-D4": 2.24, "B2GP-PLYP-D3(BJ)": 2.42, "CCSD(T)": 2.51}, {"member": "e⁻ + MgCl(OiPr) → MgCl + OiPr⁻ (X = OiPr, isopropoxo)", "ωB97M-V": 2.39, "PBE0-D3(BJ)": 2.19, "r²SCAN-D4": 2.17, "B2GP-PLYP-D3(BJ)": 2.34, "CCSD(T)": 2.42}, {"member": "e⁻ + MgCl(OtBu) → MgCl + OtBu⁻ (X = OtBu, tert-butoxo)", "ωB97M-V": 2.38, "PBE0-D3(BJ)": 2.19, "r²SCAN-D4": 2.16, "B2GP-PLYP-D3(BJ)": 2.33, "CCSD(T)": 2.41}, {"member": "e⁻ + MgCl(OSiMe3) → MgCl + OSiMe3⁻ (X = OSiMe3, trimethylsiloxo)", "ωB97M-V": 2.06, "PBE0-D3(BJ)": 1.92, "r²SCAN-D4": 1.91, "B2GP-PLYP-D3(BJ)": 2.02, "CCSD(T)": 2.06}, {"member": "e⁻ + MgCl(SH) → MgCl + SH⁻ (X = SH, sulfanyl)", "ωB97M-V": 1.33, "PBE0-D3(BJ)": 1.23, "r²SCAN-D4": 1.21, "B2GP-PLYP-D3(BJ)": 1.28, "CCSD(T)": 1.3}, {"member": "e⁻ + MgCl(SMe) → MgCl + SMe⁻ (X = SMe, methanethiolato)", "ωB97M-V": 1.42, "PBE0-D3(BJ)": 1.34, "r²SCAN-D4": 1.32, "B2GP-PLYP-D3(BJ)": 1.39, "CCSD(T)": 1.4}], "agreement": {"margin": 0.05, "all methods": {"on_each_member's_sign": {"agree": 30, "disagree": 0}, "on_each_pair's_order": {"agree": 380, "disagree": 1, "too_close_to_tell": 54}}, "PBE0-D3(BJ) against ωB97M-V": {"on_each_member's_sign": {"agree": 30, "disagree": 0}, "on_each_pair's_order": {"agree": 394, "disagree": 0, "too_close_to_tell": 41}, "mean_difference": -0.127, "mean_absolute_difference_as_percent_of_the_mean_size": 6.0, "mean_absolute_difference_in_changes_between_members_as_percent_of_their_mean_size": 8.2}, "r²SCAN-D4 against ωB97M-V": {"on_each_member's_sign": {"agree": 30, "disagree": 0}, "on_each_pair's_order": {"agree": 390, "disagree": 0, "too_close_to_tell": 45}, "mean_difference": -0.17, "mean_absolute_difference_as_percent_of_the_mean_size": 8.0, "mean_absolute_difference_in_changes_between_members_as_percent_of_their_mean_size": 10.2}, "B2GP-PLYP-D3(BJ) against ωB97M-V": {"on_each_member's_sign": {"agree": 30, "disagree": 0}, "on_each_pair's_order": {"agree": 396, "disagree": 0, "too_close_to_tell": 39}, "mean_difference": -0.05, "mean_absolute_difference_as_percent_of_the_mean_size": 2.6, "mean_absolute_difference_in_changes_between_members_as_percent_of_their_mean_size": 5.5}, "CCSD(T) against ωB97M-V": {"on_each_member's_sign": {"agree": 29, "disagree": 0}, "on_each_pair's_order": {"agree": 375, "disagree": 0, "too_close_to_tell": 31}, "mean_difference": -0.0152, "mean_absolute_difference_as_percent_of_the_mean_size": 1.5, "mean_absolute_difference_in_changes_between_members_as_percent_of_their_mean_size": 5.8}}}, {"quantity": "the threshold at 0 K of dissociative ionisation, in eV", "methods_and_checks": ["A threshold is the least energy that an electron has to bring for the parts at rest, with no barrier or resonance calculated, and a negative one means that the step gives out energy. Single points in PySCF, in a triple-zeta basis with diffuse functions (quadruple zeta for CCSD(T)), on ωB97X-D3(BJ) structures, with a shared spin–orbit shift and, unless the value is vertical, zero-point energy. A member may never have been made. Each ion has the lowest form that any start reached. Other isomers weren't searched for, and may lie lower. The check that follows covers only the members that are marked as within it. On 16 measured thresholds of dissociative ionisation (of halomethanes, three hydrides and three carbonyls), ωB97M-V is off by a mean of 0.25 eV (2.1%), which passes the limit of 3% that was set beforehand, as do its trends."], "members": [{"member": "e⁻ + MgCpCl → MgCl⁺ + Cp + 2 e⁻ (X = Cp)", "ωB97M-V": 11.26, "PBE0-D3(BJ)": 11.29, "r²SCAN-D4": 11.23, "B2GP-PLYP-D3(BJ)": 11.35, "CCSD(T)": 11.36}, {"member": "e⁻ + MgHCl → MgCl⁺ + H + 2 e⁻ (X = H)", "ωB97M-V": 10.67, "PBE0-D3(BJ)": 10.58, "r²SCAN-D4": 10.6, "B2GP-PLYP-D3(BJ)": 10.58, "CCSD(T)": 10.65}, {"member": "e⁻ + MgMeCl → MgCl⁺ + CH3 + 2 e⁻ (X = Me)", "ωB97M-V": 10.45, "PBE0-D3(BJ)": 10.41, "r²SCAN-D4": 10.24, "B2GP-PLYP-D3(BJ)": 10.39, "CCSD(T)": 10.44}, {"member": "e⁻ + MgEtCl → MgCl⁺ + C2H5 + 2 e⁻ (X = Et)", "ωB97M-V": 10.11, "PBE0-D3(BJ)": 10.07, "r²SCAN-D4": 9.89, "B2GP-PLYP-D3(BJ)": 10.09, "CCSD(T)": 10.15}, {"member": "e⁻ + Mg(iPr)Cl → MgCl⁺ + iPr + 2 e⁻ (X = iPr, isopropyl)", "ωB97M-V": 9.87, "PBE0-D3(BJ)": 9.81, "r²SCAN-D4": 9.62, "B2GP-PLYP-D3(BJ)": 9.87, "CCSD(T)": 9.94}, {"member": "e⁻ + Mg(tBu)Cl → MgCl⁺ + tBu + 2 e⁻ (X = tBu, tert-butyl)", "ωB97M-V": 9.73, "PBE0-D3(BJ)": 9.66, "r²SCAN-D4": 9.47, "B2GP-PLYP-D3(BJ)": 9.76, "CCSD(T)": 9.84}, {"member": "e⁻ + Mg(CF3)Cl → MgCl⁺ + CF3 + 2 e⁻ (X = CF3, trifluoromethyl)", "ωB97M-V": 10.54, "PBE0-D3(BJ)": 10.37, "r²SCAN-D4": 10.27, "B2GP-PLYP-D3(BJ)": 10.45, "CCSD(T)": 10.53}, {"member": "e⁻ + Mg(vinyl)Cl → MgCl⁺ + C2H3 + 2 e⁻ (X = vinyl, vinyl)", "ωB97M-V": 10.75, "PBE0-D3(BJ)": 10.69, "r²SCAN-D4": 10.53, "B2GP-PLYP-D3(BJ)": 10.76, "CCSD(T)": 10.78}, {"member": "e⁻ + MgPhCl → MgCl⁺ + Ph + 2 e⁻ (X = Ph)", "ωB97M-V": 10.79, "PBE0-D3(BJ)": 10.73, "r²SCAN-D4": 10.55, "B2GP-PLYP-D3(BJ)": 10.87, "CCSD(T)": 10.87}, {"member": "e⁻ + Mg(SiH3)Cl → MgCl⁺ + SiH3 + 2 e⁻ (X = SiH3, silyl)", "ωB97M-V": 10.25, "PBE0-D3(BJ)": 10.27, "r²SCAN-D4": 10.11, "B2GP-PLYP-D3(BJ)": 10.22, "CCSD(T)": 10.25}, {"member": "e⁻ + Mg(SiMe3)Cl → MgCl⁺ + SiMe3 + 2 e⁻ (X = SiMe3, trimethylsilyl)", "ωB97M-V": 10.16, "PBE0-D3(BJ)": 10.14, "r²SCAN-D4": 9.97, "B2GP-PLYP-D3(BJ)": 10.14, "CCSD(T)": 10.18}, {"member": "e⁻ + MgFCl → MgCl⁺ + F + 2 e⁻ (X = F)", "ωB97M-V": 13.62, "PBE0-D3(BJ)": 13.54, "r²SCAN-D4": 13.64, "B2GP-PLYP-D3(BJ)": 13.67, "CCSD(T)": 13.74}, {"member": "e⁻ + MgClBr → MgCl⁺ + Br + 2 e⁻ (X = Br)", "ωB97M-V": 11.73, "PBE0-D3(BJ)": 11.84, "r²SCAN-D4": 11.88, "B2GP-PLYP-D3(BJ)": 11.81, "CCSD(T)": 11.81}, {"member": "e⁻ + MgClI → MgCl⁺ + I + 2 e⁻ (X = I)", "ωB97M-V": 11.01, "PBE0-D3(BJ)": 11.15, "r²SCAN-D4": 11.14, "B2GP-PLYP-D3(BJ)": 11.11, "CCSD(T)": 11.06}, {"member": "e⁻ + MgCl(NCO) → MgCl⁺ + NCO + 2 e⁻ (X = NCO, isocyanato)", "ωB97M-V": 12.38, "PBE0-D3(BJ)": 12.39, "r²SCAN-D4": 12.34, "B2GP-PLYP-D3(BJ)": 12.55, "CCSD(T)": 12.49}, {"member": "e⁻ + MgCl(NH2) → MgCl⁺ + NH2 + 2 e⁻ (X = NH2, amido)", "ωB97M-V": 11.23, "PBE0-D3(BJ)": 11.16, "r²SCAN-D4": 11.09, "B2GP-PLYP-D3(BJ)": 11.24, "CCSD(T)": 11.29}, {"member": "e⁻ + MgCl(NHMe) → MgCl⁺ + NHMe + 2 e⁻ (X = NHMe, methylamido)", "ωB97M-V": 10.8, "PBE0-D3(BJ)": 10.73, "r²SCAN-D4": 10.63, "B2GP-PLYP-D3(BJ)": 10.85, "CCSD(T)": 10.91}, {"member": "e⁻ + MgCl(NHtBu) → MgCl⁺ + NHtBu + 2 e⁻ (X = NHtBu, tert-butylamido)", "ωB97M-V": 10.97, "PBE0-D3(BJ)": 10.92, "r²SCAN-D4": 10.83, "B2GP-PLYP-D3(BJ)": 11.03, "CCSD(T)": 11.09}, {"member": "e⁻ + MgCl(NMe2) → MgCl⁺ + NMe2 + 2 e⁻ (X = NMe2, dimethylamido)", "ωB97M-V": 10.5, "PBE0-D3(BJ)": 10.45, "r²SCAN-D4": 10.33, "B2GP-PLYP-D3(BJ)": 10.58, "CCSD(T)": 10.64}, {"member": "e⁻ + MgCl(NEtMe) → MgCl⁺ + NEtMe + 2 e⁻ (X = NEtMe, ethylmethylamido)", "ωB97M-V": 10.59, "PBE0-D3(BJ)": 10.55, "r²SCAN-D4": 10.45, "B2GP-PLYP-D3(BJ)": 10.66, "CCSD(T)": 10.73}, {"member": "e⁻ + MgCl(NEt2) → MgCl⁺ + NEt2 + 2 e⁻ (X = NEt2, diethylamido)", "ωB97M-V": 10.68, "PBE0-D3(BJ)": 10.65, "r²SCAN-D4": 10.54, "B2GP-PLYP-D3(BJ)": 10.77, "CCSD(T)": 10.83}, {"member": "e⁻ + MgCl(NiPr2) → MgCl⁺ + NiPr2 + 2 e⁻ (X = NiPr2, diisopropylamido)", "ωB97M-V": 10.75, "PBE0-D3(BJ)": 10.72, "r²SCAN-D4": 10.6, "B2GP-PLYP-D3(BJ)": 10.84}, {"member": "e⁻ + MgCl(OH) → MgCl⁺ + OH + 2 e⁻ (X = OH, hydroxo)", "ωB97M-V": 12.28, "PBE0-D3(BJ)": 12.2, "r²SCAN-D4": 12.23, "B2GP-PLYP-D3(BJ)": 12.34, "CCSD(T)": 12.42}, {"member": "e⁻ + MgCl(OMe) → MgCl⁺ + OCH3 + 2 e⁻ (X = OMe, methoxo)", "ωB97M-V": 11.66, "PBE0-D3(BJ)": 11.56, "r²SCAN-D4": 11.55, "B2GP-PLYP-D3(BJ)": 11.78, "CCSD(T)": 11.86}, {"member": "e⁻ + MgCl(OEt) → MgCl⁺ + OEt + 2 e⁻ (X = OEt, ethoxo)", "note": "OEt keeps 1 imaginary mode, of up to 64i cm⁻¹, which pushing the atoms that way didn't remove.", "ωB97M-V": 11.64, "PBE0-D3(BJ)": 11.54, "r²SCAN-D4": 11.53, "B2GP-PLYP-D3(BJ)": 11.78, "CCSD(T)": 11.86}, {"member": "e⁻ + MgCl(OiPr) → MgCl⁺ + OiPr + 2 e⁻ (X = OiPr, isopropoxo)", "ωB97M-V": 11.74, "PBE0-D3(BJ)": 11.65, "r²SCAN-D4": 11.63, "B2GP-PLYP-D3(BJ)": 11.87, "CCSD(T)": 11.95}, {"member": "e⁻ + MgCl(OtBu) → MgCl⁺ + OtBu + 2 e⁻ (X = OtBu, tert-butoxo)", "ωB97M-V": 11.78, "PBE0-D3(BJ)": 11.68, "r²SCAN-D4": 11.66, "B2GP-PLYP-D3(BJ)": 11.91, "CCSD(T)": 11.99}, {"member": "e⁻ + MgCl(OSiMe3) → MgCl⁺ + OSiMe3 + 2 e⁻ (X = OSiMe3, trimethylsiloxo)", "ωB97M-V": 12.58, "PBE0-D3(BJ)": 12.49, "r²SCAN-D4": 12.47, "B2GP-PLYP-D3(BJ)": 12.74, "CCSD(T)": 12.81}, {"member": "e⁻ + MgCl(SH) → MgCl⁺ + SH + 2 e⁻ (X = SH, sulfanyl)", "ωB97M-V": 11.22, "PBE0-D3(BJ)": 11.24, "r²SCAN-D4": 11.21, "B2GP-PLYP-D3(BJ)": 11.21, "CCSD(T)": 11.25}, {"member": "e⁻ + MgCl(SMe) → MgCl⁺ + SMe + 2 e⁻ (X = SMe, methanethiolato)", "ωB97M-V": 10.84, "PBE0-D3(BJ)": 10.86, "r²SCAN-D4": 10.8, "B2GP-PLYP-D3(BJ)": 10.87, "CCSD(T)": 10.9}], "agreement": {"margin": 0.05, "all methods": {"on_each_member's_sign": {"agree": 30, "disagree": 0}, "on_each_pair's_order": {"agree": 399, "disagree": 5, "too_close_to_tell": 31}}, "PBE0-D3(BJ) against ωB97M-V": {"on_each_member's_sign": {"agree": 30, "disagree": 0}, "on_each_pair's_order": {"agree": 410, "disagree": 0, "too_close_to_tell": 25}, "mean_difference": -0.0413, "mean_absolute_difference_as_percent_of_the_mean_size": 0.6, "mean_absolute_difference_in_changes_between_members_as_percent_of_their_mean_size": 7.1}, "r²SCAN-D4 against ωB97M-V": {"on_each_member's_sign": {"agree": 30, "disagree": 0}, "on_each_pair's_order": {"agree": 405, "disagree": 1, "too_close_to_tell": 29}, "mean_difference": -0.118, "mean_absolute_difference_as_percent_of_the_mean_size": 1.2, "mean_absolute_difference_in_changes_between_members_as_percent_of_their_mean_size": 12.0}, "B2GP-PLYP-D3(BJ) against ωB97M-V": {"on_each_member's_sign": {"agree": 30, "disagree": 0}, "on_each_pair's_order": {"agree": 408, "disagree": 1, "too_close_to_tell": 26}, "mean_difference": 0.0503, "mean_absolute_difference_as_percent_of_the_mean_size": 0.6, "mean_absolute_difference_in_changes_between_members_as_percent_of_their_mean_size": 8.4}, "CCSD(T) against ωB97M-V": {"on_each_member's_sign": {"agree": 29, "disagree": 0}, "on_each_pair's_order": {"agree": 381, "disagree": 1, "too_close_to_tell": 24}, "mean_difference": 0.0962, "mean_absolute_difference_as_percent_of_the_mean_size": 0.9, "mean_absolute_difference_in_changes_between_members_as_percent_of_their_mean_size": 8.7}}}, {"quantity": "the threshold at 0 K of dissociative attachment, with the electron on what remains, in eV", "methods_and_checks": ["A threshold is the least energy that an electron has to bring for the parts at rest, with no barrier or resonance calculated, and a negative one means that the step gives out energy. Single points in PySCF, in a triple-zeta basis with diffuse functions (quadruple zeta for CCSD(T)), on ωB97X-D3(BJ) structures, with a shared spin–orbit shift and, unless the value is vertical, zero-point energy. A member may never have been made. Each ion has the lowest form that any start reached. Other isomers weren't searched for, and may lie lower. Thresholds of attachment aren't checked against measurements."], "members": [{"member": "e⁻ + MgCpCl → MgCl⁻ + Cp (X = Cp)", "ωB97M-V": 2.01, "PBE0-D3(BJ)": 1.96, "r²SCAN-D4": 2.05, "B2GP-PLYP-D3(BJ)": 2.12, "CCSD(T)": 2.08}, {"member": "e⁻ + MgHCl → MgCl⁻ + H (X = H)", "ωB97M-V": 1.42, "PBE0-D3(BJ)": 1.25, "r²SCAN-D4": 1.43, "B2GP-PLYP-D3(BJ)": 1.34, "CCSD(T)": 1.36}, {"member": "e⁻ + MgMeCl → MgCl⁻ + CH3 (X = Me)", "ωB97M-V": 1.21, "PBE0-D3(BJ)": 1.07, "r²SCAN-D4": 1.07, "B2GP-PLYP-D3(BJ)": 1.16, "CCSD(T)": 1.16}, {"member": "e⁻ + MgEtCl → MgCl⁻ + C2H5 (X = Et)", "ωB97M-V": 0.87, "PBE0-D3(BJ)": 0.73, "r²SCAN-D4": 0.71, "B2GP-PLYP-D3(BJ)": 0.85, "CCSD(T)": 0.86}, {"member": "e⁻ + Mg(iPr)Cl → MgCl⁻ + iPr (X = iPr, isopropyl)", "ωB97M-V": 0.62, "PBE0-D3(BJ)": 0.48, "r²SCAN-D4": 0.45, "B2GP-PLYP-D3(BJ)": 0.64, "CCSD(T)": 0.65}, {"member": "e⁻ + Mg(tBu)Cl → MgCl⁻ + tBu (X = tBu, tert-butyl)", "ωB97M-V": 0.48, "PBE0-D3(BJ)": 0.32, "r²SCAN-D4": 0.29, "B2GP-PLYP-D3(BJ)": 0.52, "CCSD(T)": 0.56}, {"member": "e⁻ + Mg(CF3)Cl → MgCl⁻ + CF3 (X = CF3, trifluoromethyl)", "ωB97M-V": 1.29, "PBE0-D3(BJ)": 1.04, "r²SCAN-D4": 1.1, "B2GP-PLYP-D3(BJ)": 1.21, "CCSD(T)": 1.25}, {"member": "e⁻ + Mg(vinyl)Cl → MgCl⁻ + C2H3 (X = vinyl, vinyl)", "ωB97M-V": 1.5, "PBE0-D3(BJ)": 1.36, "r²SCAN-D4": 1.35, "B2GP-PLYP-D3(BJ)": 1.52, "CCSD(T)": 1.49}, {"member": "e⁻ + MgPhCl → MgCl⁻ + Ph (X = Ph)", "ωB97M-V": 1.55, "PBE0-D3(BJ)": 1.4, "r²SCAN-D4": 1.38, "B2GP-PLYP-D3(BJ)": 1.63, "CCSD(T)": 1.58}, {"member": "e⁻ + Mg(SiH3)Cl → MgCl⁻ + SiH3 (X = SiH3, silyl)", "ωB97M-V": 1.0, "PBE0-D3(BJ)": 0.93, "r²SCAN-D4": 0.94, "B2GP-PLYP-D3(BJ)": 0.99, "CCSD(T)": 0.97}, {"member": "e⁻ + Mg(SiMe3)Cl → MgCl⁻ + SiMe3 (X = SiMe3, trimethylsilyl)", "ωB97M-V": 0.91, "PBE0-D3(BJ)": 0.81, "r²SCAN-D4": 0.79, "B2GP-PLYP-D3(BJ)": 0.9, "CCSD(T)": 0.9}, {"member": "e⁻ + MgFCl → MgCl⁻ + F (X = F)", "ωB97M-V": 4.37, "PBE0-D3(BJ)": 4.21, "r²SCAN-D4": 4.47, "B2GP-PLYP-D3(BJ)": 4.43, "CCSD(T)": 4.46}, {"member": "e⁻ + MgClBr → MgCl⁻ + Br (X = Br)", "ωB97M-V": 2.48, "PBE0-D3(BJ)": 2.5, "r²SCAN-D4": 2.71, "B2GP-PLYP-D3(BJ)": 2.57, "CCSD(T)": 2.53}, {"member": "e⁻ + MgClI → MgCl⁻ + I (X = I)", "ωB97M-V": 1.76, "PBE0-D3(BJ)": 1.82, "r²SCAN-D4": 1.96, "B2GP-PLYP-D3(BJ)": 1.88, "CCSD(T)": 1.78}, {"member": "e⁻ + MgCl(NCO) → MgCl⁻ + NCO (X = NCO, isocyanato)", "ωB97M-V": 3.13, "PBE0-D3(BJ)": 3.06, "r²SCAN-D4": 3.16, "B2GP-PLYP-D3(BJ)": 3.32, "CCSD(T)": 3.2}, {"member": "e⁻ + MgCl(NH2) → MgCl⁻ + NH2 (X = NH2, amido)", "ωB97M-V": 1.99, "PBE0-D3(BJ)": 1.83, "r²SCAN-D4": 1.92, "B2GP-PLYP-D3(BJ)": 2.0, "CCSD(T)": 2.0}, {"member": "e⁻ + MgCl(NHMe) → MgCl⁻ + NHMe (X = NHMe, methylamido)", "ωB97M-V": 1.55, "PBE0-D3(BJ)": 1.4, "r²SCAN-D4": 1.46, "B2GP-PLYP-D3(BJ)": 1.61, "CCSD(T)": 1.62}, {"member": "e⁻ + MgCl(NHtBu) → MgCl⁻ + NHtBu (X = NHtBu, tert-butylamido)", "ωB97M-V": 1.73, "PBE0-D3(BJ)": 1.58, "r²SCAN-D4": 1.66, "B2GP-PLYP-D3(BJ)": 1.8, "CCSD(T)": 1.81}, {"member": "e⁻ + MgCl(NMe2) → MgCl⁻ + NMe2 (X = NMe2, dimethylamido)", "ωB97M-V": 1.25, "PBE0-D3(BJ)": 1.11, "r²SCAN-D4": 1.16, "B2GP-PLYP-D3(BJ)": 1.35, "CCSD(T)": 1.35}, {"member": "e⁻ + MgCl(NEtMe) → MgCl⁻ + NEtMe (X = NEtMe, ethylmethylamido)", "ωB97M-V": 1.34, "PBE0-D3(BJ)": 1.22, "r²SCAN-D4": 1.28, "B2GP-PLYP-D3(BJ)": 1.43, "CCSD(T)": 1.45}, {"member": "e⁻ + MgCl(NEt2) → MgCl⁻ + NEt2 (X = NEt2, diethylamido)", "ωB97M-V": 1.43, "PBE0-D3(BJ)": 1.31, "r²SCAN-D4": 1.37, "B2GP-PLYP-D3(BJ)": 1.53, "CCSD(T)": 1.54}, {"member": "e⁻ + MgCl(NiPr2) → MgCl⁻ + NiPr2 (X = NiPr2, diisopropylamido)", "ωB97M-V": 1.51, "PBE0-D3(BJ)": 1.38, "r²SCAN-D4": 1.43, "B2GP-PLYP-D3(BJ)": 1.6}, {"member": "e⁻ + MgCl(OH) → MgCl⁻ + OH (X = OH, hydroxo)", "ωB97M-V": 3.04, "PBE0-D3(BJ)": 2.86, "r²SCAN-D4": 3.06, "B2GP-PLYP-D3(BJ)": 3.11, "CCSD(T)": 3.13}, {"member": "e⁻ + MgCl(OMe) → MgCl⁻ + OCH3 (X = OMe, methoxo)", "ωB97M-V": 2.41, "PBE0-D3(BJ)": 2.23, "r²SCAN-D4": 2.37, "B2GP-PLYP-D3(BJ)": 2.55, "CCSD(T)": 2.57}, {"member": "e⁻ + MgCl(OEt) → MgCl⁻ + OEt (X = OEt, ethoxo)", "note": "OEt keeps 1 imaginary mode, of up to 64i cm⁻¹, which pushing the atoms that way didn't remove.", "ωB97M-V": 2.39, "PBE0-D3(BJ)": 2.21, "r²SCAN-D4": 2.36, "B2GP-PLYP-D3(BJ)": 2.55, "CCSD(T)": 2.57}, {"member": "e⁻ + MgCl(OiPr) → MgCl⁻ + OiPr (X = OiPr, isopropoxo)", "ωB97M-V": 2.49, "PBE0-D3(BJ)": 2.31, "r²SCAN-D4": 2.46, "B2GP-PLYP-D3(BJ)": 2.64, "CCSD(T)": 2.67}, {"member": "e⁻ + MgCl(OtBu) → MgCl⁻ + OtBu (X = OtBu, tert-butoxo)", "ωB97M-V": 2.53, "PBE0-D3(BJ)": 2.35, "r²SCAN-D4": 2.49, "B2GP-PLYP-D3(BJ)": 2.68, "CCSD(T)": 2.71}, {"member": "e⁻ + MgCl(OSiMe3) → MgCl⁻ + OSiMe3 (X = OSiMe3, trimethylsiloxo)", "ωB97M-V": 3.34, "PBE0-D3(BJ)": 3.15, "r²SCAN-D4": 3.3, "B2GP-PLYP-D3(BJ)": 3.51, "CCSD(T)": 3.53}, {"member": "e⁻ + MgCl(SH) → MgCl⁻ + SH (X = SH, sulfanyl)", "ωB97M-V": 1.98, "PBE0-D3(BJ)": 1.91, "r²SCAN-D4": 2.04, "B2GP-PLYP-D3(BJ)": 1.98, "CCSD(T)": 1.96}, {"member": "e⁻ + MgCl(SMe) → MgCl⁻ + SMe (X = SMe, methanethiolato)", "ωB97M-V": 1.6, "PBE0-D3(BJ)": 1.53, "r²SCAN-D4": 1.63, "B2GP-PLYP-D3(BJ)": 1.63, "CCSD(T)": 1.62}], "agreement": {"margin": 0.05, "all methods": {"on_each_member's_sign": {"agree": 30, "disagree": 0}, "on_each_pair's_order": {"agree": 399, "disagree": 5, "too_close_to_tell": 31}}, "PBE0-D3(BJ) against ωB97M-V": {"on_each_member's_sign": {"agree": 30, "disagree": 0}, "on_each_pair's_order": {"agree": 409, "disagree": 0, "too_close_to_tell": 26}, "mean_difference": -0.129, "mean_absolute_difference_as_percent_of_the_mean_size": 7.3, "mean_absolute_difference_in_changes_between_members_as_percent_of_their_mean_size": 7.0}, "r²SCAN-D4 against ωB97M-V": {"on_each_member's_sign": {"agree": 30, "disagree": 0}, "on_each_pair's_order": {"agree": 405, "disagree": 1, "too_close_to_tell": 29}, "mean_difference": -0.0443, "mean_absolute_difference_as_percent_of_the_mean_size": 5.0, "mean_absolute_difference_in_changes_between_members_as_percent_of_their_mean_size": 12.1}, "B2GP-PLYP-D3(BJ) against ωB97M-V": {"on_each_member's_sign": {"agree": 30, "disagree": 0}, "on_each_pair's_order": {"agree": 407, "disagree": 1, "too_close_to_tell": 27}, "mean_difference": 0.0623, "mean_absolute_difference_as_percent_of_the_mean_size": 4.3, "mean_absolute_difference_in_changes_between_members_as_percent_of_their_mean_size": 8.8}, "CCSD(T) against ωB97M-V": {"on_each_member's_sign": {"agree": 29, "disagree": 0}, "on_each_pair's_order": {"agree": 381, "disagree": 1, "too_close_to_tell": 24}, "mean_difference": 0.0583, "mean_absolute_difference_as_percent_of_the_mean_size": 4.0, "mean_absolute_difference_in_changes_between_members_as_percent_of_their_mean_size": 8.8}}}]}